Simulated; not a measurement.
{"formula": "C16H16CuO4", "space_group": "P-1", "property": "relaxed structure and formation energy", "method": {"name": "r²SCAN+rVV10", "program": "dft", "known_error": "On molecular and organic crystals with hydrogen in our tests, none with a Hubbard U, it put 14 formation energies 0.1 eV per atom below their measured enthalpies, and made volumes 5% too small, on average. Its competing phases and elements may have used any of our builds. Put on one zero, their energies agreed within 0.13 meV per atom in nine of ten, but about one magnetic run in fifty ended in another state."}, "notes": ["The hull is built from a list of measured and predicted phases of these elements, in the same method. Most of those were relaxed by a learned potential and then loosely by DFT, which in a few left the potential's cell as it was.", "In our tests the cohesive energies of 22 transition metals missed by 0.4 eV per atom on average, and a compound carries its elements' errors in proportion.", "The formation energy leaves out zero-point energy, which matters with so much hydrogen.", "The cohesive energy is relative to free atoms, and not to free molecules.", "An organic compound can lie far above the hull and still keep, since its bonds change only over high barriers.", "The groups are judged by their atoms' distances, and leave out bonds to metals.", "A label such as H1 counts that element's sites, in the structure's order.", "The formation energy is relative to fcc Cu, H₂ molecules, graphite and O₂ molecules.", "Our list of phases has no other structure of this formula, so none was compared.", "r²SCAN binds monovalent Cu in oxides too weakly against divalent Cu and the metal, by about 0.1 eV for each Cu atom in our test against measurement. So it makes Cu₂O unstable against CuO and Cu, though the real one is stable.", "Without a U, the gap in r²SCAN+rVV10 of a compound with moments on an open d shell can be several times too narrow.", "r²SCAN+rVV10 can choose the wrong magnetic order, or give one to a crystal that really has none."], "caution": "Some of these results are doubtful; see the notes after them.", "structure": {"cell": {"a": 7.419, "b": 8.973, "c": 10.686, "alpha": 90.98, "beta": 93.03, "gamma": 107.23}, "sites": [["Cu", "2i", 0.0132, 0.3299, 0.3474], ["H", "2i", 0.1655, 0.7877, 0.0733], ["H", "2i", 0.2254, 0.8759, 0.2731], ["H", "2i", 0.144, 0.036, 0.308], ["H", "2i", 0.1734, 0.3069, 0.0408], ["H", "2i", 0.2167, 0.6224, 0.0107], ["H", "2i", 0.2813, 0.9731, 0.6972], ["H", "2i", 0.2891, 0.0824, 0.0901], ["H", "2i", 0.3262, 0.997, 0.4065], ["H", "2i", 0.3534, 0.7235, 0.1424], ["H", "2i", 0.3488, 0.9169, 0.9162], ["H", "2i", 0.4413, 0.5768, 0.4207], ["H", "2i", 0.4474, 0.7368, 0.5194], ["H", "2i", 0.4831, 0.4438, 0.792], ["H", "2i", 0.4533, 0.3588, 0.2529], ["H", "2i", 0.4874, 0.5909, 0.9027], ["H", "2i", 0.5124, 0.2356, 0.6429], ["C", "2i", 0.0518, 0.8421, 0.4296], ["C", "2i", 0.0757, 0.5765, 0.1783], ["C", "2i", 0.107, 0.4113, 0.8084], ["C", "2i", 0.1419, 0.2033, 0.6106], ["C", "2i", 0.1615, 0.2688, 0.8411], ["C", "2i", 0.1954, 0.9451, 0.3498], ["C", "2i", 0.1905, 0.1723, 0.743], ["C", "2i", 0.196, 0.2332, 0.9652], ["C", "2i", 0.2108, 0.6867, 0.0977], ["C", "2i", 0.2517, 0.5434, 0.7723], ["C", "2i", 0.2584, 0.0468, 0.7725], ["C", "2i", 0.2619, 0.107, 0.993], ["C", "2i", 0.2817, 0.2738, 0.528], ["C", "2i", 0.2953, 0.0147, 0.8963], ["C", "2i", 0.4542, 0.5548, 0.8036], ["C", "2i", 0.4877, 0.2986, 0.5609], ["O", "2i", 0.1203, 0.8058, 0.5322], ["O", "2i", 0.1374, 0.4686, 0.2236], ["O", "2i", 0.2249, 0.6641, 0.7236], ["O", "2i", 0.2483, 0.3201, 0.4189]], "relaxed_in": "r²SCAN+rVV10", "before_relaxation": {"source": "a measured one from the Crystallography Open Database", "space_group": "P-1", "cell": {"a": 7.52, "b": 9.2, "c": 10.728, "alpha": 90.48, "beta": 91.74, "gamma": 105.27}, "sites": [["Cu", "2i", 0.0195, 0.3326, 0.347], ["H", "2i", 0.1536, 0.775, 0.0836], ["H", "2i", 0.1635, 0.9053, 0.2638], ["H", "2i", 0.1721, 0.0437, 0.3572], ["H", "2i", 0.1889, 0.3029, 0.0312], ["H", "2i", 0.2266, 0.6425, 0.0238], ["H", "2i", 0.2687, 0.9851, 0.7094], ["H", "2i", 0.2855, 0.0925, 0.0719], ["H", "2i", 0.3091, 0.9388, 0.3792], ["H", "2i", 0.3256, 0.729, 0.1475], ["H", "2i", 0.3381, 0.9386, 0.9153], ["H", "2i", 0.4535, 0.5936, 0.4371], ["H", "2i", 0.4658, 0.7511, 0.5059], ["H", "2i", 0.468, 0.4625, 0.8166], ["H", "2i", 0.4793, 0.3853, 0.2613], ["H", "2i", 0.4832, 0.6211, 0.8845], ["H", "2i", 0.4984, 0.2538, 0.6402], ["C", "2i", 0.0396, 0.8349, 0.434], ["C", "2i", 0.0781, 0.5783, 0.1804], ["C", "2i", 0.108, 0.4136, 0.81], ["C", "2i", 0.1447, 0.2063, 0.6102], ["C", "2i", 0.1656, 0.2763, 0.8395], ["C", "2i", 0.1846, 0.9405, 0.3508], ["C", "2i", 0.191, 0.1781, 0.7428], ["C", "2i", 0.2044, 0.2398, 0.9641], ["C", "2i", 0.2072, 0.691, 0.102], ["C", "2i", 0.2435, 0.546, 0.7765], ["C", "2i", 0.2531, 0.0518, 0.7737], ["C", "2i", 0.2632, 0.1156, 0.9877], ["C", "2i", 0.2811, 0.2795, 0.5312], ["C", "2i", 0.2919, 0.0226, 0.8957], ["C", "2i", 0.447, 0.5626, 0.8068], ["C", "2i", 0.4825, 0.2988, 0.5596], ["O", "2i", 0.1088, 0.8026, 0.5381], ["O", "2i", 0.1394, 0.4712, 0.2262], ["O", "2i", 0.212, 0.6644, 0.7232], ["O", "2i", 0.2514, 0.3279, 0.4156]]}}, "values": {"formation_energy_eV_per_atom": -0.222, "energy_above_hull_meV_per_atom": 194, "cohesive_energy_eV_per_atom": 4.99, "band_gap_eV": 1.63, "gap_is_direct": false, "least_direct_gap_eV": 1.92, "density_g_per_cm3": 1.64, "volume_Å3_per_atom": 9.16, "magnetic_order": "ferromagnetic", "kind_of_order_is_decided_in_this_method": false, "net_moment_μB_per_formula_unit": 1.0, "covalent_groups_of_non_metals_per_formula_unit": {"C16H16O4": 1}, "dimensions_of_bonding": 0, "is_polar": false, "nearest_neighbours_Å": {"H–C": 1.08, "C–O": 1.27, "C–C": 1.39, "Cu–O": 1.89}, "neighbours": {"Cu": "4 O (1 at 1.89, 2 at 1.90 and 1 at 1.91 Å) [CuO₄ square]", "H1, H2, H3, H4, H5, H6, H7, H8, H9, H10, H11, H12, H13, H14, H15 and H16": "1 C at 1.08 to 1.10 Å", "C1, C2, C10 and C13": "1 O at 1.27 to 1.28 Å and 2 C at 1.41 to 1.50 Å", "C3, C4, C5 and C7": "3 C at 1.40 to 1.49 Å", "C6, C9, C15 and C16": "3 H at 1.09 to 1.10 Å and 1 C at 1.50 Å", "C8, C11, C12 and C14": "1 H at 1.08 to 1.09 Å and 2 C at 1.39 to 1.40 Å (C–C–C 120 to 121°)", "O1, O2, O3 and O4": "1 C at 1.27 to 1.28 Å and 1 Cu at 1.89 to 1.91 Å (C–O–Cu 123 to 127°)"}, "lowest_mixture_of_other_formulas": [{"formula": "C", "share_of_atoms": 0.378}, {"formula": "H2O", "space_group": "R-3", "share_of_atoms": 0.324, "formation_energy_eV_per_atom": -1.067, "structure_is_from": "the Materials Project"}, {"formula": "CH4", "space_group": "I-43m", "share_of_atoms": 0.27, "formation_energy_eV_per_atom": -0.258, "structure_is_from": "the Materials Project"}, {"formula": "Cu", "share_of_atoms": 0.027}], "energy_above_that_mixture_meV_per_atom": 194}, "measured": ["Measured at 115 K: a = 7.520 Å, b = 9.200 Å, c = 10.728 Å, α = 90.48°, β = 91.74° and γ = 105.27° (Inorganic Chemistry, 2011; COD 4324735). The relaxed volume is 5.2% smaller. In the measured cell, the relaxed fractional coordinates put every atom but H within 0.11 Å of its measured place, and every H within 0.61 Å. A measured place of H is often rough, above all where it was found with X-rays, which hardly see H and put it too near the atom that it is bonded to. One C atom's nearest O in the measured crystal lies at 1.35 Å, and in the relaxed one those two lie 1.28 Å apart. Either the calculation or the measurement may be at fault, since published coordinates are often much less sure than the cell."], "notes_on_the_results": {"notes": ["DFT reaches this structure both by itself and after a learned potential has taken the relaxation's first steps. No distortion of lower symmetry was looked for, except any that an order of spins or orbitals brings, so the crystal may be unstable against one.", "The lowest orders that were compared lie within 1 meV per magnetic atom of each other, so in this method the crystal would order only below about 10 K, if at all, unless other pairs of spins couple more strongly.", "Its volume ends 5% smaller than in the measured structure from which it began. The calculation leaves out thermal and zero-point expansion.", "The strongest bonds, judged by their lengths, form separate Cu₂H₃₂C₃₂O₈ groups, and the shortest contact between those is H–H at 2.29 Å. Between atoms other than H it is C–O at 3.13 Å.", "The magnetic order is undecided, since the lowest states are too close to rank with confidence.", "The band gap runs from the top of the valence bands at the zone-boundary point k = (0, 0, 0.5) in the majority spin to the bottom of the conduction bands at the zone-boundary point k = (0.5, 0, 0) in the other. The least direct gap within one spin lies at the zone-boundary point k = (0.5, 0, 0). Here k is in the reciprocal axes of the conventional cell."]}, "run_times": {"relaxation_and_ground_state": ["The learned potential PET-MAD, first guess at the structure, which DFT may not use (74 atoms): 72 s on 4 vCPUs (AMD EPYC).", "r²SCAN+rVV10 single point, 10 runs (spin-polarised): from 15 s (148 atoms, 6 k-points, light settings) to 39 s (74 atoms, 18 k-points) on 16 vCPUs (Intel Xeon), summing to 4.3 min.", "r²SCAN+rVV10 single point, 9 runs (74 atoms): from 19 s (12 k-points, light settings) to 72 s (12 k-points, spin-polarised, light settings) on 4 vCPUs, summing to 7.4 min.", "r²SCAN+rVV10 single point, 5 runs (148 atoms, spin-polarised, light settings): from 4 s (6 k-points) to 4 s (8 k-points) on one H100 GPU, summing to 19 s.", "r²SCAN+rVV10 relaxation, 2 runs (74 atoms, spin-polarised): 8 s (12 k-points, 12 steps) and 12 s (18 k-points, 18 steps) on one H100 GPU.", "r²SCAN+rVV10 relaxation, 4 runs (74 atoms, spin-polarised): from 29 s (18 k-points, 2 steps) to 2.3 min (18 k-points, 11 steps) on 16 vCPUs (Intel Xeon), summing to 6.2 min.", "r²SCAN+rVV10 single point with band energies, 3 runs (74 atoms, 60 k-points, spin-polarised): from 33 s (bands at 15 k-points) to 2.2 min (bands at 68 k-points) on 16 vCPUs, summing to 4.5 min.", "Together these used 4.6 vCPU-hours and 40 s of an H100."]}}